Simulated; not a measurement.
{"formula": "InTeS2", "space_group": "R-3m", "property": "plasma frequency and Fermi velocity", "method": {"name": "r²SCAN+rVV10", "program": "The DFT code and BoltzTraP2 26.3.1", "known_error": "In our tests on 28 metals, its plasma frequencies missed the measured ones by 13% in the median and were mostly too high, most of all in the magnets Fe and FeSn, at 1.7 and 2.6 times the measured."}, "notes": ["BoltzTraP2 interpolated the bands from 256 irreducible k-points. The sums over the Fermi surface are at 300 K, without spin–orbit coupling. The plasma frequency is Drude's, unscreened. All electrons are taken to have one mean free path λ, which isn't calculated. Correlations that make electrons heavier are left out."], "values": {"plasma_frequency_eV": 3.6, "rms_fermi_velocity_1e5_m_per_s": 6.15, "resistivity_times_mean_free_path_1e-16_ohm_m2": 24.6, "lowest_plasma_frequency_eV": 1.82, "highest_plasma_frequency_eV": 4.22, "resistivity_times_mean_free_path_along_best_axis_1e-16_ohm_m2": 18.4, "resistivity_times_mean_free_path_along_worst_axis_1e-16_ohm_m2": 74.4}, "structure": {"cell": {"a": 3.785, "c": 24.329}, "sites": [["In", "3a", 0, 0, 0], ["Te", "3b", 0, 0, 0.5], ["S", "6c", 0, 0, 0.3922]], "relaxed_in": "r²SCAN+rVV10", "starting_structure": "a calculated one from the Alexandria database"}, "ground_state": {"method": "r²SCAN+rVV10", "program": "dft", "energy_above_hull_meV_per_atom": 86, "magnetic_order": "none"}, "notes_on_the_results": {"notes": ["The plasma frequency is 4.22 eV in the ab plane and 1.82 along c, with a root mean square of 3.60. On their own k-mesh, these sums have 0.33 states per eV and atom at the Fermi level.", "The resistivity times λ is 18.4 × 10⁻¹⁶ Ω m² in the ab plane and 74.4 along c, with a harmonic mean of 24.6."]}, "run_times": {"this_property": ["r²SCAN+rVV10 single point with band energies, 3 runs (4 atoms, 512 k-points): from 13 s (bands at 320 k-points) to 23 s (bands at 256 k-points) on 4 vCPUs (AMD EPYC), summing to 51 s.", "BoltzTraP2, band interpolation and Boltzmann transport, 2 runs (4 atoms, 2 bands): 8 s (88 irreducible k-points) and 9 s (256 irreducible k-points) on 4 vCPUs (AMD EPYC).", "Together these used 4.5 vCPU-minutes."]}}